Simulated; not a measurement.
{"formula": "CaPd6As4", "space_group": "P-6m2", "property": "orbital make-up of the electronic states", "method": {"name": "r²SCAN, with Löwdin's projections of the states", "program": "our DFT code", "known_error": "In our tests on 61 crystals, our DFT code and VASP agreed within 0.05 eV on a centre and 1 point on a share nine times in ten, but another choice of orbitals often changes a share by 10 to 60% of itself, and typically moves a centre by 0.1 eV, or by 0.3 for an early metal's d and 0.7 for a metal's p."}, "notes": ["Our DFT code projects the states on free atoms' orbitals, made orthogonal by Löwdin's method, and our own script averages over energy, so counts and shares are approximate.", "A shell's centre is the mean energy of the middle 80% of its filled states, over all its element's atoms, and its marks are the means around their 10% and 90% points. Its count includes its share of the bonds, so a formally empty shell has one too.", "Energies are from the Fermi level, and states are counted down to −12 eV, or −17 for As 4s and As 4p. A shell may have gaps between its marks, so its centre is a mean and needn't be a level. Weight in a distant band can pull a mark far out, and the centre too.", "Densities of states are of both spins, and are converged to about 5%, except beside narrow peaks and in dips. Those at the Fermi level are averaged over about 0.1 eV, so beside a steep edge they take in its tail.", "The rest of the states lies in shells that aren't named, such as most elements' outer s, or in no orbital, as between the atoms. Most metals' empty p shells aren't projected on, so their neighbours' counts and shares take in part of that weight.", "The empty d shell of Ca is projected on for the shares, and not for the counts.", "The d shell of Ca is wide enough to take in part of the neighbours' states, so its weight at the Fermi level can be too high."], "structure": {"cell": {"a": 7.396, "c": 3.925}, "sites": [["Ca", "1a", 0, 0, 0], ["Pd", "3j", 0.537, 0.463, 0], ["Pd", "3k", 0.1981, 0.8019, 0.5], ["As", "1c", "1/3", "2/3", 0], ["As", "3k", 0.8149, 0.1851, 0.5]], "relaxed_in": "r²SCAN", "starting_structure": "a calculated one from the Alexandria database"}, "values": {"filled_shells": {"Pd 4d": {"electrons_per_atom": 9.2, "centre_eV": -3.46, "lower_mark_eV": -5.5, "upper_mark_eV": -1.7}, "As 4s": {"electrons_per_atom": 1.7, "centre_eV": -11.75, "lower_mark_eV": -12.9, "upper_mark_eV": -4.8}, "As 4p": {"electrons_per_atom": 3.6, "centre_eV": -4.24, "lower_mark_eV": -6.4, "upper_mark_eV": -0.6}}, "states_at_the_fermi_level_per_eV_per_atom": 0.53, "mean_states_per_eV_per_atom_in_ranges_from_the_fermi_level": {"−1.5 to 0 eV": 0.49, "−0.3 to 0 eV": 0.62, "0 to 0.3 eV": 0.38, "0 to 1.5 eV": 0.44}, "shares_at_the_fermi_level_percent": {"Pd 4d": 42, "As 4p": 39, "As 4s": 6, "Ca 3d": 5, "the rest": 8}, "states_at_the_fermi_level_per_eV_per_atom_of_its_element": {"Ca 3d": 0.28, "Pd 4d": 0.41, "As 4s": 0.092, "As 4p": 0.56}}, "ground_state": {"method": "r²SCAN", "program": "our DFT code", "energy_above_hull_meV_per_atom": 31, "magnetic_order": "none"}, "notes_on_the_results": {"notes": ["Within 1.5 eV of the Fermi level the density of states, per eV and atom and averaged over about 0.1 eV, is highest (0.64) at −0.20 eV. Within 1.5 eV of the Fermi level it is lowest (0.25) at the upper end of that range."]}, "run_times": {"this_property": ["Our DFT code, r²SCAN single point with density of states, 2 runs (11 atoms, 324 k-points, 1,700-point k-mesh for the density of states): 27 to 29 s each on 16 vCPUs (AMD EPYC).", "Of these, the runs added for the analysis of the shells (methods run: r²SCAN) used 7.7 vCPU-minutes.", "Of these, the runs added for the analysis of the Fermi level (methods run: r²SCAN) used 7.2 vCPU-minutes.", "A calculation may also rest on runs that weren't added for it."]}}